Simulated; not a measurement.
{"formula": "Li2FeBr4", "space_group": "Cmmm", "property": "magnetic ordering temperature, exchange couplings and magnons", "method": {"name": "r²SCAN+U (U = 2.5 eV on Fe) fit to collinear orders' energies, with a classical Monte Carlo", "program": "The DFT code and UppASD 6.0.2", "known_error": "On oxides and fluorides with a U it was mostly too low, and came within a quarter of the measured ordering temperature for 7 of 9 in our first test but only 1 of 11 in a second, where it gave 0.1 to 2 times the measured one, and it was far too high for a ferromagnetic iodide."}, "notes": ["The couplings are from the energies of collinear orders, with the relaxed crystal held. 16 runs were made, in cells of up to 28 atoms. The k-meshes have 16 to 36 points.", "The magnons are from linear spin-wave theory without anisotropy.", "The Curie–Weiss temperature is much rougher than an ordering temperature, and can have the wrong sign where couplings compete.", "A coupling's neighbours are the number of such pairs that an atom of its first site has, on average.", "With the same couplings, quantum spins S would have mean-field and Curie–Weiss temperatures (S + 1)/S times as large as these classical ones.", "With a U the couplings and magnons may still be too strong. Classical spins order too low, which can hide that in the temperature.", "The remaining notes are on the crystal's structure and ground state.", "In our tests on five chlorides and bromides, the gap in r²SCAN with a U was up to 1.5 eV too narrow.", "r²SCAN+U can choose the wrong magnetic order, or give one to a crystal that really has none."], "structure": {"cell": {"a": 7.832, "b": 10.814, "c": 3.877}, "sites": [["Li", "4e", 0.25, 0.25, 0], ["Fe", "2c", 0.5, 0, 0.5], ["Br", "4g", 0.2649, 0, 0], ["Br", "4j", 0, 0.2579, 0.5]], "relaxed_in": "r²SCAN+U (U = 2.5 eV on Fe)", "starting_structure": "a calculated one from the Materials Project"}, "values": {"neel_temperature_K": 11, "mean_field_temperature_K": 17, "curie_weiss_temperature_K": 2.7, "model_keeps_the_order": true, "magnon_bandwidth_meV": 4.0, "fastest_magnon_speed_km_per_s": 0.75, "slowest_magnon_speed_km_per_s": 0.47, "mean_spins_with_what_they_induce_μB": {"Fe": 4.0}, "chief_couplings": [{"pair": "Fe–Fe", "distance_Å": 3.88, "neighbours": 2, "spins": "parallel", "J_meV": 1.55}, {"pair": "Fe–Fe", "distance_Å": 6.68, "neighbours": 4, "spins": "opposed", "J_meV": 0.02}, {"pair": "Fe–Fe", "distance_Å": 7.72, "neighbours": 8, "spins": "opposed", "J_meV": -0.24}, {"pair": "Fe–Fe", "distance_Å": 7.75, "neighbours": 2, "spins": "parallel", "J_meV": -0.22}, {"pair": "Fe–Fe", "distance_Å": 7.83, "neighbours": 2, "spins": "parallel", "J_meV": -0.06}]}, "ground_state": {"method": "r²SCAN+U", "program": "dft", "energy_above_hull_meV_per_atom": 2, "magnetic_order": "antiferromagnetic"}, "notes_on_the_results": {"notes": ["They are fitted to E = −Σ J e·e over pairs of unit vectors, so a positive J favours parallel spins. There are 5 couplings, out to 7.8 Å, which take in those of longer bonds. The fit misses the energies by 0.00 meV per spin, where those energies span 5.0 meV per spin.", "All of one atom's couplings add up to: Fe +4.36 meV. In such a sum each counts as positive where it favours this order. In the model, parallel spins lie 1.8 meV per spin above this order, with the structure held.", "In the model this order is stable against every small turn, so no spiral, canting or other order lies lower."]}, "run_times": {"this_property": ["r²SCAN+U single point, 14 runs (spin-polarised): from 10 s (14 atoms, 3×3×3 k-mesh) to 35 s (28 atoms, 16 k-points) on 4 vCPUs (AMD EPYC), summing to 4.6 min.", "r²SCAN+U single point, 2 runs (28 atoms, 16 k-points, spin-polarised): 7 to 13 s each on 16 vCPUs (AMD EPYC).", "UppASD, classical Heisenberg Monte Carlo temperature scan with the model's ground state and spin waves (2 spins and 18 couplings per cell, supercells of some thousands of spins): 21 s on 16 vCPUs (Intel Xeon).", "Together these used 29 vCPU-minutes."]}}